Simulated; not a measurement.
{"material": "P6₃/mmc TiSe(10-10) on Pm-3m LaZn(110)", "family": "joints between two conductors", "design": {"substrate": "LaZn", "film": "TiSe", "fit": 1}, "method": "One abrupt interface between two stoichiometric slabs in vacuum, at 0 K, with the film strained to the substrate. Indices are on the axes of each space group's standard setting. Each crystal was relaxed beforehand in r²SCAN+rVV10 in VASP. The learned potential PET-MAD ranked its faces and endings, and with D3 chose the arrangement, and but for magnetic metals and some other magnets set the film's thinning and inner displacements and each slab's far face, which DFT holds as they are. On earlier builds of our DFT code (PAW, 480 eV, dipole correction), r²SCAN+rVV10 first relaxed up to 6 Å on each side of the interface, and the same atoms of each slab alone, for up to three pairs of endings. The values are those of the pair with the highest work of separation less the cost of its two cuts, which is the potential's less what the bare slabs gain in DFT.", "check_against_measurements": {"summary": "The works were compared with published values for 30 pairs. The 6 pairs of solid elements, whose values rest on estimated surface energies, were 0.27 J/m² off (root mean square), but the 24 of a metal on a carbide, nitride or boride, mostly measured as liquid drops and then raised by 28% (the median by which the solid metals' calculated surface energies exceed their liquids' measured surface tensions), were 1.3 J/m² too high on average, and their differences hardly beat predicting none (1.15 against 1.26 J/m²). The work functions of 41 faces, nearly all of elements, were 0.31 eV off, and 0.11 eV too low on average. Works between other compounds, and the distance, are unchecked. About a fifth of the library was added after this comparison: most of its magnets, ordered alloys and semimetals, every crystal of over 24 atoms, and those with Pr, Nd or a noble gas.", "properties": {"work of separation": {"bar": "missed, with an error in a change of 1.18 J/m², against a bar of 0.45 and 1.44 for predicting no change", "least_change_taken_as_resolved": "1.45 J/m²"}, "contact potential": {"bar": "missed, with an error in a change of 0.41 eV, against a bar of 0.30 and 0.82 for predicting no change", "least_change_taken_as_resolved": "0.45 eV"}}}, "warnings": ["Nothing tests how far the two crystals would react in time, or whether this interface could be grown. Other faces, endings or oxygen contents can give very different values."], "caution": "Some of these results are doubtful; see the notes after them.", "substrate": {"formula": "LaZn", "space_group": "Pm-3m", "lattice_lengths_A": [3.736, 3.736, 3.736], "face": "(110)", "cells_in_the_ending": 1, "outer_planes_before_relaxing": "LaZn, LaZn at 2.6 Å", "on_the_relaxed_bare_face": "each element's outermost atom lies at a depth of 0.0 Å for La and 0.1 Å for Zn", "bare_work_function_eV": 3.18}, "film": {"formula": "TiSe", "space_group": "P6_3/mmc", "lattice_lengths_A": [3.415, 3.415, 6.753], "face": "(10-10)", "cells_in_the_ending": 1, "outer_planes_before_relaxing": "Se, Ti₂ at 1.0 Å, Se at 2.0 Å, Se at 3.0 Å", "on_the_relaxed_bare_face": "each element's outermost atom lies at a depth of 0.0 Å for Se and 1.2 Å for Ti", "note": "The lattice lengths are the unstrained crystal's, and the bare levels the strained film's.", "bare_work_function_eV": 4.02}, "fit": "5 cells of TiSe(10-10) on 6 of LaZn(110), with [1-21-3] along [001], in 118.5 Å² and 140 atoms; the film is strained by +4.1% and −1.3% in the plane and −0.7% along its normal", "values": {"work_of_separation_J_per_m2": 1.48, "shortest_distance_across_A": 2.78, "contact_potential_eV": 0.84}, "standard_errors": {}, "definitions": {"work_of_separation_J_per_m2": "The energy to part the interface into two relaxed slabs, with the film still strained.", "shortest_distance_across_A": "The shortest distance between an atom of the substrate and one of the film.", "contact_potential_eV": "The film's work function less the substrate's, on the bare faces that join."}, "search": ["the learned potential PET-MAD, with D3's dispersion, relaxed 32 placings, and has a work of separation of 1.56 J/m² for this one", "LaZn ends, before relaxing and in one cell of its face, in LaZn, LaZn at 2.6 Å", "TiSe ends, before relaxing and in one cell of its face, in Se, Ti₂ at 1.0 Å, Se at 2.0 Å, Se at 3.0 Å"], "other_endings": [], "bonding": "shortest distance across 2.78 Å (Se–Zn, the film's atom first); contacts within 1.17 times their covalent radii and 0.7 Å of both atoms' shortest: Se–Zn 0.8 per nm² at 2.78 Å, Ti–Zn 8.4 per nm² at 2.82–3.19 Å, Se–La 10.1 per nm² at 2.89–3.42 Å, Ti–La 5.1 per nm² at 3.26–3.44 Å", "structure": {"cell_A": [[7.473, 0.0, 0.0], [0.0, 15.852, 0.0], [0.0, 0.0, 38.4]], "symbols": "La Zn La Zn La Zn La Zn La Zn La Zn La Zn La Zn La Zn La Zn La Zn La Zn La Zn La Zn La Zn La Zn La Zn La Zn La Zn La Zn La Zn La Zn La Zn La Zn La Zn La Zn La Zn La Zn La Zn La Zn Se Ti Ti Se Se Ti Ti Se Se Ti Ti Se Se Ti Ti Se Se Ti Ti Se Se Ti Ti Se Se Ti Ti Se Se Ti Ti Se Se Ti Ti Se Se Ti Ti Se Se Ti Ti Se Se Ti Ti Se Se Ti Ti Se Se Ti Ti Se Se Ti Ti Se Se Ti Ti Se Se Ti Ti Se Se Ti Ti Se Se Ti Ti Se Se Ti Ti Se", "substrate_atoms": 60, "positions_from_the_learned_potential_A": [[7.47, 15.84, 7.58], [1.87, 2.63, 7.71], [0.0, 2.64, 10.26], [1.87, 0.0, 10.09], [0.0, 0.0, 12.82], [1.87, 2.64, 12.82], [7.12, 2.66, 15.54], [1.72, 15.82, 15.62], [7.28, 15.34, 18.11], [1.52, 2.63, 17.77], [7.47, 5.27, 7.58], [1.87, 7.91, 7.71], [0.0, 7.93, 10.26], [1.87, 5.29, 10.09], [0.0, 5.28, 12.82], [1.87, 7.93, 12.82], [7.44, 8.01, 15.48], [1.57, 5.18, 15.56], [0.23, 5.39, 18.53], [2.01, 7.98, 18.82], [7.47, 10.55, 7.58], [1.87, 13.19, 7.71], [0.0, 13.21, 10.26], [1.87, 10.57, 10.09], [0.0, 10.57, 12.82], [1.87, 13.21, 12.82], [0.08, 13.05, 15.24], [2.22, 10.69, 15.56], [7.38, 10.96, 17.71], [2.18, 13.42, 17.73], [3.74, 15.84, 7.58], [5.61, 2.63, 7.71], [3.74, 2.64, 10.26], [5.61, 0.0, 10.09], [3.74, 0.0, 12.82], [5.6, 2.64, 12.82], [3.54, 2.58, 15.24], [5.73, 15.81, 15.38], [3.88, 0.68, 17.94], [6.49, 2.61, 18.66], [3.74, 5.27, 7.58], [5.61, 7.91, 7.71], [3.74, 7.93, 10.26], [5.61, 5.29, 10.09], [3.74, 5.28, 12.82], [5.6, 7.93, 12.82], [3.44, 7.86, 15.61], [5.77, 5.46, 15.36], [3.96, 5.03, 17.73], [5.49, 8.08, 17.9], [3.74, 10.55, 7.58], [5.61, 13.19, 7.71], [3.74, 13.21, 10.26], [5.61, 10.57, 10.09], [3.74, 10.57, 12.82], [5.6, 13.21, 12.82], [3.96, 13.33, 15.47], [5.23, 10.44, 15.54], [3.6, 10.71, 18.6], [4.73, 13.45, 18.61], [7.21, 3.26, 30.82], [6.64, 5.53, 29.56], [1.8, 4.15, 29.56], [4.22, 4.84, 29.01], [0.48, 4.83, 27.65], [7.17, 7.24, 26.88], [2.76, 5.6, 26.88], [3.47, 3.25, 25.9], [7.21, 3.21, 24.85], [6.48, 5.55, 23.96], [1.95, 4.19, 23.91], [4.24, 4.79, 22.97], [0.45, 4.88, 21.8], [5.61, 3.79, 21.06], [1.11, 2.44, 20.88], [3.36, 3.23, 19.96], [1.23, 6.43, 30.82], [0.67, 8.7, 29.56], [3.29, 7.32, 29.56], [5.71, 8.01, 29.01], [1.98, 8.0, 27.65], [1.19, 10.41, 26.88], [4.25, 8.77, 26.88], [4.96, 6.42, 25.9], [1.2, 6.46, 24.88], [0.48, 8.9, 23.88], [3.46, 7.14, 23.89], [5.72, 7.99, 23.02], [1.97, 8.0, 21.99], [7.23, 7.57, 21.04], [2.81, 5.74, 21.08], [5.19, 6.28, 20.08], [2.72, 9.6, 30.82], [2.16, 11.87, 29.56], [4.79, 10.49, 29.56], [7.21, 11.18, 29.01], [3.47, 11.17, 27.65], [2.69, 13.58, 26.88], [5.75, 11.94, 26.88], [6.46, 9.59, 25.9], [2.74, 9.53, 24.88], [1.99, 11.79, 23.93], [4.92, 10.41, 23.95], [7.15, 11.23, 22.95], [3.48, 11.15, 21.8], [1.1, 10.23, 21.1], [4.18, 8.48, 21.08], [6.18, 9.75, 20.07], [4.22, 12.77, 30.82], [3.66, 15.04, 29.56], [6.28, 13.66, 29.56], [1.23, 14.35, 29.01], [4.96, 14.34, 27.65], [4.18, 0.9, 26.88], [7.24, 15.11, 26.88], [0.48, 12.76, 25.9], [4.22, 12.78, 24.84], [3.52, 15.32, 23.93], [6.51, 13.65, 23.85], [1.44, 14.21, 23.01], [4.93, 14.46, 21.97], [2.86, 13.68, 20.84], [5.81, 12.29, 20.99], [0.63, 12.77, 19.96], [5.71, 0.09, 30.82], [5.15, 2.36, 29.56], [0.3, 0.98, 29.56], [2.72, 1.67, 29.01], [6.46, 1.66, 27.65], [5.68, 4.07, 26.88], [1.26, 2.43, 26.88], [1.98, 0.08, 25.9], [5.72, 0.08, 24.92], [4.94, 2.39, 23.87], [0.45, 0.7, 23.91], [2.57, 1.77, 22.98], [6.49, 1.58, 21.97], [4.17, 1.0, 21.2], [7.29, 14.99, 21.32], [1.93, 0.11, 20.1]], "relaxed_positions_A": [[7.47, 15.84, 7.58], [1.87, 2.63, 7.71], [0.0, 2.64, 10.26], [1.87, 0.0, 10.09], [0.0, 0.0, 12.82], [1.87, 2.64, 12.82], [7.32, 2.64, 15.54], [1.82, 15.86, 15.54], [7.36, 15.37, 18.07], [1.51, 2.63, 17.95], [7.47, 5.27, 7.58], [1.87, 7.91, 7.71], [0.0, 7.93, 10.26], [1.87, 5.29, 10.09], [0.0, 5.28, 12.82], [1.87, 7.93, 12.82], [7.57, 8.02, 15.58], [1.53, 5.26, 15.52], [0.04, 5.35, 18.53], [1.91, 7.99, 19.05], [7.47, 10.55, 7.58], [1.87, 13.19, 7.71], [0.0, 13.21, 10.26], [1.87, 10.57, 10.09], [0.0, 10.57, 12.82], [1.87, 13.21, 12.82], [0.08, 13.09, 15.31], [2.27, 10.65, 15.54], [7.6, 10.62, 17.87], [2.22, 13.33, 17.89], [3.74, 15.84, 7.58], [5.61, 2.63, 7.71], [3.74, 2.64, 10.26], [5.61, 0.0, 10.09], [3.74, 0.0, 12.82], [5.6, 2.64, 12.82], [3.64, 2.72, 15.3], [5.65, 15.86, 15.33], [3.85, 0.61, 18.02], [6.47, 2.45, 18.82], [3.74, 5.27, 7.58], [5.61, 7.91, 7.71], [3.74, 7.93, 10.26], [5.61, 5.29, 10.09], [3.74, 5.28, 12.82], [5.6, 7.93, 12.82], [3.63, 7.86, 15.6], [5.82, 5.43, 15.5], [3.64, 5.28, 17.89], [5.59, 7.98, 17.98], [3.74, 10.55, 7.58], [5.61, 13.19, 7.71], [3.74, 13.21, 10.26], [5.61, 10.57, 10.09], [3.74, 10.57, 12.82], [5.6, 13.21, 12.82], [3.88, 13.32, 15.5], [5.33, 10.5, 15.55], [3.73, 10.65, 18.56], [4.76, 13.53, 18.77], [7.17, 3.25, 30.92], [6.61, 5.52, 29.66], [1.76, 4.14, 29.67], [4.18, 4.83, 29.11], [0.45, 4.82, 27.75], [7.14, 7.23, 26.98], [2.72, 5.59, 26.98], [3.44, 3.24, 26.0], [7.18, 3.2, 24.95], [6.43, 5.55, 24.04], [1.92, 4.11, 23.98], [4.2, 4.77, 23.06], [0.42, 4.88, 21.9], [5.6, 3.76, 21.16], [1.14, 2.5, 20.96], [3.4, 3.22, 20.02], [1.19, 6.42, 30.92], [0.63, 8.69, 29.66], [3.26, 7.31, 29.67], [5.68, 8.0, 29.11], [1.94, 7.99, 27.75], [1.16, 10.4, 26.98], [4.22, 8.76, 26.98], [4.93, 6.41, 26.0], [1.17, 6.43, 24.96], [0.45, 8.89, 23.93], [3.43, 7.12, 23.94], [5.68, 7.98, 23.1], [1.93, 7.97, 22.09], [7.21, 7.6, 21.06], [2.77, 5.75, 21.15], [5.18, 6.23, 20.19], [2.69, 9.59, 30.92], [2.13, 11.86, 29.66], [4.75, 10.48, 29.67], [7.17, 11.17, 29.11], [3.44, 11.16, 27.75], [2.65, 13.57, 26.98], [5.71, 11.93, 26.98], [6.43, 9.58, 26.0], [2.71, 9.54, 24.96], [1.94, 11.85, 24.03], [4.91, 10.4, 24.02], [7.14, 11.21, 23.05], [3.42, 11.12, 21.9], [1.07, 10.18, 21.15], [4.12, 8.4, 21.11], [6.1, 9.76, 20.19], [4.18, 12.76, 30.92], [3.62, 15.03, 29.66], [6.25, 13.65, 29.67], [1.19, 14.34, 29.11], [4.93, 14.33, 27.75], [4.15, 0.89, 26.98], [7.21, 15.1, 26.98], [0.45, 12.75, 26.0], [4.18, 12.77, 24.95], [3.46, 15.23, 24.04], [6.44, 13.6, 23.89], [1.33, 14.24, 23.06], [4.85, 14.45, 22.05], [2.78, 13.6, 20.88], [5.75, 12.26, 21.11], [0.53, 12.73, 20.01], [5.68, 0.08, 30.92], [5.12, 2.35, 29.66], [0.27, 0.97, 29.67], [2.69, 1.66, 29.11], [6.43, 1.65, 27.75], [5.64, 4.06, 26.98], [1.23, 2.42, 26.98], [1.94, 0.07, 26.0], [5.68, 0.06, 24.99], [4.93, 2.39, 23.9], [0.43, 0.77, 24.03], [2.59, 1.73, 23.06], [6.51, 1.53, 22.03], [4.2, 1.02, 21.26], [7.16, 14.91, 21.29], [1.9, 0.1, 20.18]], "largest_force_eV_per_A": 0.068}, "notes_on_the_results": {"warnings": ["The calculated cell of TiSe differs in shape from its measured one by over 5%, so the fit and the strains may not be the real crystal's."]}, "run_times": ["structure search with the learned potential PET-MAD and D3 (140 atoms): 212 s on 16 vCPUs (AMD EPYC).", "r²SCAN+rVV10 relaxation of a slab in our DFT code, 2 runs (80 to 140 atoms): 79 to 654 s each on 16 vCPUs (AMD EPYC).", "r²SCAN+rVV10 single point of a slab in our DFT code, 3 runs (60 to 140 atoms): 26 to 321 s each on 16 vCPUs (AMD EPYC, Intel Xeon).", "r²SCAN+rVV10 relaxation of a slab in our DFT code (60 atoms): 224 s on 16 vCPUs (AMD EPYC).", "r²SCAN+rVV10 single point of a slab in our DFT code (140 atoms): 372 s on 16 vCPUs (AMD EPYC).", "r²SCAN+rVV10 single point of a slab in our DFT code, 3 runs (60 to 80 atoms): 47 to 89 s each on 8 vCPUs (AMD EPYC).", "r²SCAN+rVV10 relaxation of a slab in our DFT code (60 atoms): 98 s on 8 vCPUs (AMD EPYC)."]}